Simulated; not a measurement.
{"formula": "LuCo3", "space_group": "R-3m", "property": "relaxed structure and ground state", "method": {"name": "optB88-vdW", "program": "VASP 6.6.1", "in_general": "The crystal is relaxed with density functional theory in VASP, a plane-wave PAW code, using optB88-vdW, a nonlocal van der Waals functional, with spin. DFT starts from a learned potential's guess (PET-MAD or PET-OMat) where that lies near the starting structure, and from the starting structure too where the guess goes far. A few collinear magnetic orders are tried wherever a moment survives, and the relaxation keeps the starting symmetry unless such an order lowers it. All this is at 0 K, for perfectly ordered crystals, without zero-point energy, spin–orbit coupling or a Hubbard U. VASP gives the energies, forces and stresses, and our own optimiser moves the atoms and the cell, with the stress corrected for the finite cutoff.", "caveats": ["This functional's exchange is a GGA's, which makes a magnetic insulator's gap far too narrow, or closes it. In our test rev-vdW-DF2 gave NiCl₂ 1.0 eV, where HSE06 gave 4.2."]}, "notes": ["This functional's exchange is a GGA's, which makes a magnetic insulator's gap far too narrow, or closes it. In our test rev-vdW-DF2 gave NiCl₂ 1.0 eV, where HSE06 gave 4.2."], "structure": {"cell": {"a": 4.901, "c": 24.018}, "sites": [["Lu", "3a", 0, 0, 0], ["Lu", "6c", 0, 0, 0.1398], ["Co", "3b", 0, 0, 0.5], ["Co", "6c", 0, 0, 0.3352], ["Co", "18h", 0.1645, 0.8355, 0.2512]], "relaxed_in": "optB88-vdW", "starting_structure": "a calculated one from the Materials Project", "before_relaxation": {"space_group": "R-3m", "cell": {"a": 4.92, "c": 24.166}, "sites": [["Lu", "3a", 0, 0, 0], ["Lu", "6c", 0, 0, 0.1397], ["Co", "3b", 0, 0, 0.5], ["Co", "6c", 0, 0, 0.3346], ["Co", "18h", 0.1652, 0.8348, 0.2514]]}}, "values": {"volume_Å3_per_atom": 13.88, "density_g_per_cm3": 10.52, "formation_energy_eV_per_atom": -0.25, "band_gap_eV": 0.0, "magnetic_order": "ferromagnetic", "net_spin_moment_μB_per_formula_unit": 3.56, "largest_atomic_spin_moment_μB": 1.47}, "notes_on_the_results": {"notes": ["Relaxed LuCo₃: space group R-3m, 12 atoms in the primitive cell, 13.88 Å³ per atom, 10.52 g/cm³", "Neighbours: Lu1 has 18 Co (6 at 2.83 and 12 at 3.15 Å) and 2 Lu at 3.36 Å. Lu2 has 12 Co (6 at 2.82, 3 at 2.90 and 3 at 3.02 Å) and 4 Lu (3 at 3.11 and 1 at 3.36 Å). Co1 has 6 Co at 2.49 Å and 6 Lu at 2.90 Å [icosahedron]. Co2 has 9 Co (3 at 2.40, 3 at 2.45 and 3 at 2.83 Å) and 3 Lu at 2.83 Å. Co3 has 7 Co at 2.40 to 2.49 Å and 5 Lu (2 at 2.82, 1 at 3.02 and 2 at 3.15 Å) [icosahedron].", "Formation energy: −0.250 eV per atom, from hcp Lu (space group P6_3/mmc) and ferromagnetic hcp Co (space group P6_3/mmc).", "Magnetism: ferromagnetic, with a net moment of 3.56 μB per formula unit (μ₀M = 0.748 T). The moments within atomic spheres, whose radii are about 0.4 of each atom's shortest bond and so grow with it, are Lu1 −0.12, Lu2 −0.15, Co1 1.25, Co2 1.47, Co3 1.31 μB.", "This is the lowest state found from 14 collinear starts. On the structure relaxed from parallel spins, rougher runs with fewer k-points give the states these energies in meV per Co, by the share of pairs that are opposed: parallel, 0; none of Co2–Co3 at 2.40 Å, none of Co3–Co3 at 2.42 Å and all of Co2–Co3 at 2.45 Å (0.9 to 1.2 μB on Co), +38; none of Co2–Co3 at 2.40 Å, 2/3 of Co3–Co3 at 2.42 Å and 2/3 of Co2–Co3 at 2.45 Å (0.5 to 1.1 μB on Co), +49; all of Co2–Co3 at 2.40 Å, none of Co3–Co3 at 2.42 Å and all of Co2–Co3 at 2.45 Å (0.5 to 1.0 μB on Co), +63. With each relaxed and with the full k-points, the best other state lies 34 meV per Co higher. The list leaves out further states, from +65 up.", "Band gap (optB88-vdW): none, so it is a metal. The density of states at the Fermi level, averaged over about 0.1 eV, is 1.25 per eV per atom. Its spin polarisation is 71%, in favour of the minority spin."]}, "run_times": {"this_calculation": ["VASP, optB88-vdW single point, 13 runs (12 atoms): from 2.6 min (196 k-points, light settings) to 2.3 h (196 k-points, spin-polarised, light settings) on 16 vCPUs, summing to 8.7 h.", "VASP, optB88-vdW single point, 6 runs (24 atoms, spin-polarised): from 14 min (98 k-points, light settings) to 4.6 h (100 k-points, light settings) on 32 vCPUs, summing to 9.5 h.", "The learned potential PET-OMat, finite-difference Hessian to precondition DFT's relaxation, 4 runs: from 11 s (12 atoms) to 14 s (24 atoms) on 4 vCPUs (AMD EPYC), summing to 53 s.", "VASP, optB88-vdW relaxation, 2 runs (12 atoms, spin-polarised): 15 min (108 k-points, 4 steps) and 18 min (256 k-points, 3 steps) on 16 vCPUs (AMD EPYC).", "VASP, optB88-vdW relaxation, 2 runs (24 atoms, spin-polarised): 1.7 h (100 k-points, 7 steps) and 4.1 h (54 k-points, 10 steps) on 32 vCPUs.", "VASP, optB88-vdW single point with band energies (12 atoms, 256 k-points, bands at 98 k-points, spin-polarised): 16 min on 16 vCPUs (AMD EPYC).", "Together these used 644 vCPU-hours."]}}